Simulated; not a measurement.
{"formula": "K3Zn2F7", "space_group": "I4/mmm", "property": "point defect", "of": {"defect": "Li on Zn's site"}, "method": {"name": "r²SCAN supercell at one k-point, searched from several starting structures in PBEsol, corrected for its size, and set against HSE06's band edges", "program": "VASP 6.6.1, with our DFT code for the band edges and the permittivity, and pydefect 0.10.1 for the correction", "known_error": "Twenty-four acceptors' levels were 0.26 eV from measured ones on average, and mostly too deep, and localised holes were up to 0.8 eV too deep; formation energies were 0.5 eV off for Schottky and Frenkel pairs, nearly all in halides, and a like calculation of neutral oxygen vacancies was 0.8 eV off."}, "notes": ["Charges from +1 to −1 were calculated, in a supercell of 108 atoms whose images lie 12.1 Å apart. There, at one mean-value k-point, away from Γ, VASP relaxed eight defect structures with PBEsol, and then, with r²SCAN, the best at each charge that the defect held. A relaxation stops, often at its first step in the second functional, once it is predicted to gain under 4 meV more in the first or 8 meV in the second, and that gain is counted. One that runs out of steps may have up to 50 meV left. The size correction (after Kumagai and Oba) uses a static permittivity of 5.9 to 8.2 by axis.", "The remaining notes are on the crystal's structure and ground state.", "The gap of a halide in r²SCAN is typically 25 to 35% too narrow, by our tests."], "caution": "Some of these results are doubtful; see the notes after them.", "structure": {"cell": {"a": 4.05, "c": 21.085}, "sites": [["K", "2a", 0, 0, 0], ["K", "4e", 0, 0, 0.1844], ["Zn", "4e", 0, 0, 0.4035], ["F", "2b", 0, 0, 0.5], ["F", "4e", 0, 0, 0.3083], ["F", "8g", 0, 0.5, 0.0949]], "relaxed_in": "r²SCAN", "starting_structure": "a measured one from the Crystallography Open Database"}, "values": {"host_band_gap_eV": 6.63, "stable_charges": [0, -1], "further_charges_may_be_stable": true, "transition_levels": [{"charges": "0/-1", "above_valence_band_eV": 1.64, "below_conduction_band_eV": 4.99, "kind": "hole localised at the defect"}], "formation_energy_with_fermi_level_at_valence_band_top_eV": {"0": 0.1, "-1": 1.74}, "formation_energy_with_fermi_level_in_mid_gap_eV": -1.58, "growth_for_these_energies": {"favours_the_defect": "most", "chemical_potentials_from_elements_at_0_K_eV": {"Li": -5.25, "Zn": -6.09}, "in_equilibrium_with": ["F₂ gas at 1000 K and 1 bar", "solid K₂ZnF₄ from the Materials Project", "solid LiF from the Materials Project"]}, "unpaired_electrons": {"0": 1, "-1": 0}, "capture_of_a_carrier": {"charge_before": 0, "captures": "electron", "zero_phonon_line_eV": 4.99, "relaxation_energy_eV": 1.56, "mean_phonon_energy_meV": 62, "huang_rhys_factor": 25.2, "classical_barrier_to_nonradiative_capture_eV": 1.88, "emission_peak_if_radiative_eV": 3.42, "emission_width_at_300_K_eV": 0.8}}, "ground_state": {"method": "r²SCAN", "program": "our DFT code", "energy_above_hull_meV_per_atom": 0, "magnetic_order": "none"}, "notes_on_the_results": {"notes": ["Aligned by the mean electrostatic potential, HSE06's valence-band top lies 1.32 eV below r²SCAN's, and its conduction-band bottom 0.42 eV above r²SCAN's, whose gap is 4.89 eV with the supercell's settings. Unless it is said below, a deep level stays put while those edges move, so its depth changes by that edge's shift.", "At the level (0/−1) the hole is localised on a single Zn (one with 6 F neighbours). Its energy is taken from the orbital that it empties, in the distorted cell with that orbital filled, since r²SCAN would spread it out, and moves with the valence-band top from r²SCAN to HSE06. It isn't known whether the defect can turn positive, since no starting structure put a second hole into the first one's distortion.", "At a charge of −1, it has 6 F at 2.03 to 2.10 Å, where Zn had 6 F at 2.01 to 2.04 Å. At a charge of 0 the defect has the localised hole. 56% of its orbital is on one Zn, with 27% in all on two F nearby. The Zn's 6 bonds to F, of 1.96 to 2.04 Å, shorten by between 0.09 and 0.17 Å.", "At a charge of 0 the defect can capture an electron from the conduction-band bottom, which frees 4.99 eV. The atoms then move, by 2.2 amu^½ Å in mass-weighted distance, and give 1.56 eV to phonons, so the emission peaks at 3.42 eV. Of that relaxation, 0.51 eV is the correction for the cell's size, mostly for the ions' polarisation beyond it. The motion and its forces are only those within the cell. By the forces that set off that motion, the phonons' mean energy is 62 meV, and so the Huang–Rhys factor is 25. That makes the band 0.73 eV wide at half its height in the cold, and 0.80 eV at 300 K. The two states' parabolas cross 1.9 eV up, which is the classical barrier to capture without light. Any error in HSE06's gap passes into these energies. Stiff modes rule the phonons' mean energy, so the Huang–Rhys factor is a lower bound. In our tests in GaN, this method's emission peaks were 0.15 to 0.9 eV too low.", "By this method a hole also traps itself in the perfect crystal, by 0.93 eV, so no more than the rest of its depth binds it to the defect.", "F₂ is taken as no richer than at 1000 K and 1 bar, and all else is at 0 K. With the Fermi level less than 4.89 eV below the conduction-band bottom its energy is below zero, so it would form until it had pushed the Fermi level back.", "Only the nearest neighbours are listed, so longer bonds may be left out. HSE06 often makes so wide a gap too narrow, by a few tenths of an eV or, in the widest, by over 2 eV, so levels may lie further from one edge or both than is given, and one just inside the true gap may be missed. The edges' error also passes into the formation energies of charged states, and of those with a shallow or localised carrier."]}, "run_times": {"this_property": ["Our DFT code, r²SCAN single point (12 atoms, 64 k-points): 5 s on 4 vCPUs (Intel Xeon 6975P-C).", "Our DFT code, HSE06 single point with band energies (12 atoms, 49 k-points, bands at 2 k-points): 28 s on 16 vCPUs (AMD EPYC).", "Our DFT code, r²SCAN single point with band energies (12 atoms, 147 k-points, bands at 4 k-points): 5 s on 4 vCPUs (Intel Xeon 6975P-C).", "Our DFT code, r²SCAN DFPT Γ-point phonons, permittivity and Born charges with their ground state (12 atoms, 64 k-points, further k-points of its own for the field's response): 53 s on 4 vCPUs (Intel Xeon 6975P-C).", "pydefect, finite-size charge corrections, 13 runs: 2 to 4 s each on 4 vCPUs (AMD EPYC), summing to 39 s.", "Its runs, timed or not, include those on the perfect crystal, and any on an element, but not those behind its hull of competing phases."]}}